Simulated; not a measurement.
{"formula": "Y2NiSn4", "space_group": "Amm2", "property": "Mössbauer parameters", "of": {"nucleus": "119Sn"}, "method": {"name": "r²SCAN", "program": "dft", "known_error": "In our tests its isomer shifts missed 27 measured ones by 0.12 mm/s on average, and its splittings were typically a quarter off, and too large for tin(II)."}, "notes": ["The parameters are for atoms at rest. Velocities are for the γ ray of 23.87 keV. The splitting has the sign of eQVzz, for the excited level's tabulated quadrupole moment Q of −132 mb (Stone, IAEA, INDC(NDS)-0833, 2021). A site's number counts its element's sites in the structure's order.", "The isomer shift is against CaSnO₃ or SnO₂, from the density at the nucleus by a straight line that is fitted to the measured shifts of 27 sites. How well it ranks similar crystals hasn't been tested.", "Spin–orbit coupling is left out, which can move the gradients at and beside Sn. In our tests it moved some heavy elements' by next to nothing, and Bi's in Bi₂Se₃ by over half.", "Where the asymmetry is near 1, the signs and Vzz's axis say little."], "caution": "The crystal's structure or ground state is in some doubt; see the notes after the results.", "values": {"sites": {"Sn1": {"isomer_shift_mm_per_s": 1.93, "quadrupole_splitting_mm_per_s": -1.86, "Vzz_1e21_V_per_m2": 21.4, "asymmetry": 0.54, "Vzz_axis": "along a"}, "Sn2": {"isomer_shift_mm_per_s": 1.82, "quadrupole_splitting_mm_per_s": 0.51, "Vzz_1e21_V_per_m2": -5.75, "asymmetry": 0.63, "Vzz_axis": "along b"}, "Sn3": {"isomer_shift_mm_per_s": 2.22, "quadrupole_splitting_mm_per_s": 1.52, "Vzz_1e21_V_per_m2": -16.3, "asymmetry": 0.88, "Vzz_axis": "along b"}, "Sn4": {"isomer_shift_mm_per_s": 1.92, "quadrupole_splitting_mm_per_s": -1.89, "Vzz_1e21_V_per_m2": 21.9, "asymmetry": 0.53, "Vzz_axis": "along b"}}, "mean_isomer_shift_mm_per_s": 1.97}, "structure": {"cell": {"a": 4.396, "b": 4.385, "c": 17.354}, "sites": [["Y", "2a", 0, 0, 0], ["Y", "2b", 0.5, 0, 0.2107], ["Ni", "2a", 0, 0, 0.7928], ["Sn", "2a", 0, 0, 0.3641], ["Sn", "2a", 0, 0, 0.6517], ["Sn", "2b", 0.5, 0, 0.5429], ["Sn", "2b", 0.5, 0, 0.8631]], "relaxed_in": "r²SCAN", "starting_structure": "a guess, made by putting other elements into another crystal's structure, and relaxing or resizing it with learned potentials"}, "ground_state": {"method": "r²SCAN", "program": "dft", "energy_above_hull_meV_per_atom": 27, "magnetic_order": "none"}, "notes_on_the_results": {"notes": ["By Löwdin's projections, Sn1's valence shell holds 1.40 s and 2.85 p electrons, of which the p orbital along the axis of Vzz holds 0.79 electrons, and the two across it 1.03 each on average; Sn3's valence shell holds 1.43 s and 2.79 p electrons, of which the p orbital along the axis of Vzz holds 1.10 electrons, and the two across it 0.84 each on average; Sn4's valence shell holds 1.40 s and 2.87 p electrons, of which the p orbital along the axis of Vzz holds 0.80 electrons, and the two across it 1.04 each on average. These counts move charge from anions to cations, so they compare only between sites with like neighbours, and to about 0.03 electron. In our tests such counts followed large changes of a gradient, but not always those of about 10%. In a few test crystals an s electron was worth about +3.6 mm/s of shift, and a p electron −0.4.", "The remaining notes are on the crystal's structure and ground state.", "Another structure of this formula, one built by analogy in space group Pnma, lies 17 meV per atom below the crystal."]}, "run_times": {"this_property": ["r²SCAN single point with electric field gradients, 2 runs (7 atoms): 18 s (1,188 k-points) and 31 s (2,560 k-points) on 16 vCPUs (AMD EPYC).", "r²SCAN single point (7 atoms, 540 k-points): 52 s on 4 vCPUs (AMD EPYC).", "Together these used 17 vCPU-minutes."]}}